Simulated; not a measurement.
{"formula": "Na8UO6", "space_group": "R-3", "property": "relaxed structure and formation energy", "method": {"name": "r²SCAN+rVV10", "program": "dft", "known_error": "On compounds of Pa to Cm in our tests, with or without rVV10, it missed over 50 measured formation enthalpies by 0.07 to 0.08 eV per atom and 147 volumes by 2.2% on average. Its competing phases and elements may have used any of our builds. Put on one zero, their energies agreed within 0.13 meV per atom in nine of ten, but about one magnetic run in fifty ended in another state."}, "notes": ["A learned potential took the relaxation's first steps, and DFT finished it. No distortion of lower symmetry was looked for, except any that an order of spins or orbitals brings, so the crystal may be unstable against one.", "The values with spin–orbit coupling rest on a further run, with no atom moved. All the others leave it out. With Pa to Cm we haven't tested the coupling's effect on the formation energy against measurement, and it can differ much between functionals and between programs.", "The hull is built from a list of measured and predicted phases of these elements, in the same method. Most of those were relaxed by a learned potential and then loosely by DFT, which in a few left the potential's cell as it was.", "In our tests the cohesive energies of Th to Cm missed by up to 1 eV per atom.", "The states at the Fermi level are averaged over about 0.1 eV.", "A label such as Na1 counts that element's sites, in the structure's order.", "The formation energy is relative to bcc Na, α-U and O₂ molecules.", "Our list of phases has no other structure of this formula, so none was compared.", "Uranium has no stable isotope, so this crystal is radioactive."], "values": {"formation_energy_eV_per_atom": -1.979, "energy_above_hull_meV_per_atom": 25, "cohesive_energy_eV_per_atom": 4.12, "band_gap_eV": 0.0, "states_at_fermi_level_per_eV_per_atom": 0.14, "unenhanced_sommerfeld_coefficient_mJ_per_K2_per_mol_of_atoms": 0.32, "density_g_per_cm3": 3.38, "volume_Å3_per_atom": 16.98, "magnetic_order": "none", "formation_energy_with_spin_orbit_eV_per_atom": -1.997, "band_gap_with_spin_orbit_eV": 0.0, "states_at_fermi_level_with_spin_orbit_per_eV_per_atom": 0.18, "dimensions_of_bonding": 2, "is_polar": false, "nearest_neighbours_Å": {"U–O": 2.11, "Na–O": 2.31}, "neighbours": {"Na1": "6 O (3 at 2.40 and 3 at 2.41 Å) [NaO₆ octahedron, angles 77 to 96°]", "Na2": "3 O (2 at 2.31 and 1 at 2.40 Å) [NaO₃, with angles of 80 and 99°]", "U": "6 O at 2.11 Å [UO₆ octahedron]", "O": "1 U at 2.11 Å and 5 Na (2 at 2.31, 2 at 2.40 and 1 at 2.41 Å)"}, "shortest_distances_of_other_pairs_Å": {"Na–Na": 3.13, "Na–U": 3.26}, "lowest_mixture_of_other_formulas": [{"formula": "Na5UO5", "space_group": "C2/m", "share_of_atoms": 0.733, "formation_energy_eV_per_atom": -2.355, "structure_is_from": "Alexandria"}, {"formula": "Na2O", "space_group": "Fm-3m", "share_of_atoms": 0.2, "formation_energy_eV_per_atom": -1.383, "structure_is_from": "the Materials Project"}, {"formula": "Na", "share_of_atoms": 0.067}], "energy_above_that_mixture_meV_per_atom": 25}, "structure": {"cell": {"a": 5.821, "c": 26.038}, "sites": [["Na", "6c", 0, 0, 0.3332], ["Na", "18f", 0.0017, 0.3585, 0.0963], ["U", "3a", 0, 0, 0], ["O", "18f", 0.0009, 0.2944, 0.9526]], "relaxed_in": "r²SCAN+rVV10", "before_relaxation": {"source": "a calculated one from the Alexandria database", "space_group": "R-3", "cell": {"a": 5.938, "c": 25.995}, "sites": [["Na", "6c", 0, 0, 0.3331], ["Na", "18f", 0.0035, 0.3586, 0.0975], ["U", "3a", 0, 0, 0], ["O", "18f", 0.0019, 0.2913, 0.9522]]}}, "notes_on_the_results": {"notes": ["Through its 6 O, Na1 shares edges with 9 Na and 3 U, and corners with 6 Na (Na–O–Na 167°). Through its 3 O, Na2 shares edges with 2 Na and 1 U, and corners with 8 Na (Na–O–Na 87 to 167°) and 1 U. Through its 6 O, U shares edges with 12 Na, and corners with 6 Na.", "The strongest bonds, judged by their lengths, form layers, and the shortest contact between those is Na–Na at 4.11 Å.", "The relaxed crystal is itself among the listed phases, one from Alexandria.", "No moments survive from a start with parallel spins.", "It has no gap, as the valence and conduction bands overlap, by at least 0.21 eV. r²SCAN puts the filled 5f levels of uranium too high and the empty ones too low, which can close a gap. Such salts are usually insulators, so the real crystal may well have a gap.", "With spin–orbit coupling it has no gap, as the valence and conduction bands overlap by at least 0.17 eV. Without it there is none, as they overlap by at least 0.21 eV. The two overlaps come from different k-points, so a change in them needn't all be the coupling's."]}, "run_times": {"relaxation_and_ground_state": ["The learned potential PET-OMat, first guess at the structure, which DFT may not use (15 atoms): 8 s on 4 vCPUs (AMD EPYC).", "r²SCAN+rVV10 single point (15 atoms, 49 k-points, spin-polarised): 31 s on 4 vCPUs (AMD EPYC).", "r²SCAN+rVV10 single point, 3 runs (15 atoms): from 6 s (196 k-points, light settings) to 12 s (200 k-points) on 16 vCPUs, summing to 25 s.", "r²SCAN+rVV10 relaxation, 3 runs (15 atoms): from 38 s (196 k-points, 5 steps) to 42 s (81 k-points, 8 steps) on 16 vCPUs (AMD EPYC), summing to 2.0 min.", "r²SCAN+rVV10 single point with band energies, 4 runs (15 atoms, 196 k-points): from 7 s (bands at 19 k-points) to 29 s (bands at 527 k-points) on 16 vCPUs (AMD EPYC), summing to 59 s.", "r²SCAN+rVV10 single point with density of states (15 atoms, 81 k-points, 648-point k-mesh for the density of states): 8 s on 16 vCPUs (AMD EPYC).", "r²SCAN+rVV10+SOC single point with density of states (15 atoms, 81 k-points, 648-point k-mesh for the density of states): 26 s on 16 vCPUs (AMD EPYC).", "r²SCAN+rVV10+SOC single point with band energies (15 atoms, 81 k-points, bands at 11 k-points): 12 s on 16 vCPUs (AMD EPYC).", "Together these used 69 vCPU-minutes."]}}